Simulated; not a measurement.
{"series": "Exchange of NSi2H6 in SiH3(NSi2H6) with a co-reactant, in the gas", "what_changes": "the co-reactant", "about": "These values are gathered from the members' own records, and the series may have further members that aren't given here. A pair of members is compared in the methods that have both. The methods disagree on it if two put it in opposite orders, each by more than any stated margin, and it's otherwise too close to tell if one is within that margin. Signs are counted likewise. A percentage is null where the mean size is within the margin. Agreement between methods doesn't show that they're right.", "quantities": [{"quantity": "the reaction's enthalpy at 298 K, in kJ/mol", "methods_and_checks": ["Single points, in Gaussian bases, on PBE0-D3(BJ) structures, with shared vibrational and spin–orbit terms. CCSD(T) is in a triple-zeta basis, with MP2's correction to quadruple zeta. A member may never have been made. The check that follows covers only the members that are marked as within it. On 30 measured exchange enthalpies (nearly all the mean, per ligand, of replacing all of a centre's halides, methyls or hydrides with HF or water), ωB97M-V is off by a mean of 5 kJ/mol (11%), and passes the marks that were set beforehand."], "members": [{"member": "HF, which leaves F on the centre and gives H–NSi2H6", "ωB97M-V": -65.7, "PBE0-D3(BJ)": -59.0, "r²SCAN-D4": -68.0, "ωB97M(2)": -64.9, "CCSD(T)": -64.3}, {"member": "NH3, which leaves NH2 on the centre and gives H–NSi2H6", "ωB97M-V": 14.3, "PBE0-D3(BJ)": 15.6, "r²SCAN-D4": 14.7, "ωB97M(2)": 15.4, "CCSD(T)": 16.8}, {"member": "H2O, which leaves OH on the centre and gives H–NSi2H6", "ωB97M-V": -23.8, "PBE0-D3(BJ)": -19.7, "r²SCAN-D4": -25.4, "ωB97M(2)": -23.1, "CCSD(T)": -22.2}], "agreement": {"margin": 4.0, "all methods": {"on_each_member's_sign": {"agree": 3, "disagree": 0}, "on_each_pair's_order": {"agree": 3, "disagree": 0}}, "PBE0-D3(BJ) against ωB97M-V": {"on_each_member's_sign": {"agree": 3, "disagree": 0}, "on_each_pair's_order": {"agree": 3, "disagree": 0}, "mean_difference": 4.03, "mean_absolute_difference_as_percent_of_the_mean_size": 11.7, "mean_absolute_difference_in_changes_between_members_as_percent_of_their_mean_size": 6.8}, "r²SCAN-D4 against ωB97M-V": {"on_each_member's_sign": {"agree": 3, "disagree": 0}, "on_each_pair's_order": {"agree": 3, "disagree": 0}, "mean_difference": -1.17, "mean_absolute_difference_as_percent_of_the_mean_size": 4.1, "mean_absolute_difference_in_changes_between_members_as_percent_of_their_mean_size": 3.4}, "ωB97M(2) against ωB97M-V": {"on_each_member's_sign": {"agree": 3, "disagree": 0}, "on_each_pair's_order": {"agree": 3, "disagree": 0}, "mean_difference": 0.867, "mean_absolute_difference_as_percent_of_the_mean_size": 2.5, "mean_absolute_difference_in_changes_between_members_as_percent_of_their_mean_size": 0.5}, "CCSD(T) against ωB97M-V": {"on_each_member's_sign": {"agree": 3, "disagree": 0}, "on_each_pair's_order": {"agree": 3, "disagree": 0}, "mean_difference": 1.83, "mean_absolute_difference_as_percent_of_the_mean_size": 5.3, "mean_absolute_difference_in_changes_between_members_as_percent_of_their_mean_size": 1.4}}}, {"quantity": "the saddle point's enthalpy over the separate reactants at 298 K, in kJ/mol", "methods_and_checks": ["Single points, in Gaussian bases, on PBE0-D3(BJ) structures, with shared vibrational and spin–orbit terms. CCSD(T) is in a triple-zeta basis, with MP2's correction to quadruple zeta. A member may never have been made. The check that follows covers only the members that are marked as within it. A check on 9 measured activation energies (of β-hydride elimination from alkyls of B, Al and Ga, and of the decay of SiH4, Si2H6 and GeH4) missed its marks, as only 5 gave a saddle in PBE0. With ωB97M-V added for such saddles, 9 of the same cases give one, and ωB97M-V is off by a mean of 10 kJ/mol (6.3%), and most on Si2H6, whose saddle lies under its products. Its changes between like molecules are 83% off, and too few are clear for a verdict. Any complex of the two reactants isn't calculated here. Where a Lewis acid meets a base such as NH3 or H2O, the barrier from their complex can be higher by 100 kJ/mol or more."], "members": [{"member": "HF, which leaves F on the centre and gives H–NSi2H6", "ωB97M-V": 55.9, "PBE0-D3(BJ)": 51.6, "r²SCAN-D4": 45.9, "ωB97M(2)": 61.2, "CCSD(T)": 67.5}, {"member": "NH3, which leaves NH2 on the centre and gives H–NSi2H6", "ωB97M-V": 119.2, "PBE0-D3(BJ)": 104.8, "r²SCAN-D4": 105.5, "ωB97M(2)": 122.4, "CCSD(T)": 123.8}, {"member": "H2O, which leaves OH on the centre and gives H–NSi2H6", "ωB97M-V": 106.6, "PBE0-D3(BJ)": 97.1, "r²SCAN-D4": 93.6, "ωB97M(2)": 111.5, "CCSD(T)": 114.1}], "agreement": {"margin": 4.0, "all methods": {"on_each_member's_sign": {"agree": 3, "disagree": 0}, "on_each_pair's_order": {"agree": 3, "disagree": 0}}, "PBE0-D3(BJ) against ωB97M-V": {"on_each_member's_sign": {"agree": 3, "disagree": 0}, "on_each_pair's_order": {"agree": 3, "disagree": 0}, "mean_difference": -9.4, "mean_absolute_difference_as_percent_of_the_mean_size": 10.0, "mean_absolute_difference_in_changes_between_members_as_percent_of_their_mean_size": 16.0}, "r²SCAN-D4 against ωB97M-V": {"on_each_member's_sign": {"agree": 3, "disagree": 0}, "on_each_pair's_order": {"agree": 3, "disagree": 0}, "mean_difference": -12.2, "mean_absolute_difference_as_percent_of_the_mean_size": 13.0, "mean_absolute_difference_in_changes_between_members_as_percent_of_their_mean_size": 5.8}, "ωB97M(2) against ωB97M-V": {"on_each_member's_sign": {"agree": 3, "disagree": 0}, "on_each_pair's_order": {"agree": 3, "disagree": 0}, "mean_difference": 4.47, "mean_absolute_difference_as_percent_of_the_mean_size": 4.8, "mean_absolute_difference_in_changes_between_members_as_percent_of_their_mean_size": 3.3}, "CCSD(T) against ωB97M-V": {"on_each_member's_sign": {"agree": 3, "disagree": 0}, "on_each_pair's_order": {"agree": 3, "disagree": 0}, "mean_difference": 7.9, "mean_absolute_difference_as_percent_of_the_mean_size": 8.4, "mean_absolute_difference_in_changes_between_members_as_percent_of_their_mean_size": 11.1}}}]}